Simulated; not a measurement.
{"fragment": "N2", "formula": "N2", "covered_by": "NH*, 10 in the cell, or 9.8 a nm²", "face": "Ru(0001)", "about": "Part of a network of reactions for the thermal atomic layer deposition of Ru on itself. The slab was cut from the crystal at rev-vdW-DF2's lattice (a = 2.711, c = 4.276 Å), and is 6.4 Å thick, with its lowest 50% of atoms held. In rev-vdW-DF2's tests of this slab with Cl, CO and an adatom, a finer k-mesh than the energies' moved an energy of adsorption by up to 0.01 eV (0.5%), a wider cell (where the site was the same) by 0.01 eV (0.6%), and more held layers by 0.07 eV (3.3%), where the percentages are of those energies' mean size.", "method": "Plane-wave PAW DFT in our DFT code. rev-vdW-DF2 made the structures and vibrations, from starts that learned potentials proposed, and r²SCAN+rVV10, optB88-vdW and RPBE are single points on those structures. optB88-vdW is close kin to rev-vdW-DF2, so their agreement shows little. RPBE has no dispersion, so it binds large fragments too weakly, to the slab and to each other. A star marks what is adsorbed. Energies are electronic, with no zero-point energy unless they say so. PET-MAD ran with D3 dispersion. The slab is Ru64, with its lowest 32 atoms held, in a cell of 1.02 nm² by 25 Å, with a dipole correction. Its k-mesh is 2×2 shifted for structures and 3×3 shifted for energies, which are extrapolated from a Gaussian smearing of 0.2 eV. Each energy had a search for lower electronic states. rev-vdW-DF2's also tested for a magnet, and the other methods have spin only where it found one. In a bond or a structure the slab's atoms are marked (s) and the layer's (l), and z is from the slab's highest atom under the layer alone. Atoms count as bonded within 1.22 times the sum of their covalent radii plus 0.1 Å, and hollows of different stacking aren't told apart. Wavenumbers are with the slab held still, so by the reduced mass the stretch of a bond to one of its atoms is too low, by up to about half where that atom is much the lighter. The layer is held still too, so the stretch of a heavy atom's bond to one of its light atoms can be several times too low. The layer's copies are spectators, and whatever the equation names is added to them. Every structure has that same count, which stay whole on the slab but are arranged anew, and its energy is taken against the layer alone, as its own search arranged it, which needn't be the lowest way. What is added can squeeze the spectators into the rest of a small cell, which can cost more than on a wide face at this coverage. Only a metal atom that is added, bare or in a complex, may bond to spectators, and not if one of its ligands is their like. Any other bond to one counts as another species, and so as another step. Whether such a layer would form, or last at a process's temperature, isn't tested here.", "the_layer_alone_in_rev-vdW-DF2": {"copies_by_their_bonds": {"N to 3 Ru": 10}}, "known_errors": ["Against 9 binding energies of H, O and small molecules on Ru, Rh and Ir, derived from measurements, the mean absolute error was 0.33 eV (29% of the mean size) in rev-vdW-DF2, 0.49 (43%) in r²SCAN+rVV10, 0.33 (29%) in optB88-vdW and 0.29 (25%) in RPBE. In rev-vdW-DF2, all of them were too strong. RPBE's error is mostly that of NH₃ and two alkanes, which it binds too weakly or not at all. In rev-vdW-DF2, 7 differences between them of over 0.2 eV (0.61 on average) were 25% off, and 100% had the right sign. So rev-vdW-DF2 missed our pass mark (0.2 eV and 25%, with differences under 50% off and 85% right in sign). Trends between faces are barely tested. No measured case had a halogen, a precursor or a large ligand, or was on Mo or a compound.", "That check is of clean faces. Among spectators only two values were checked, water's binding among O on Ru and CO's barrier to burning among O on Rh (with 0.44 of a layer, against the measured 0.5), and the mean absolute error was 0.18 eV (20% of the mean size) in rev-vdW-DF2, 0.33 (37%) in r²SCAN+rVV10, 0.18 (21%) in optB88-vdW and 0.27 (30%) in RPBE. These are too few for a pass.", "A lower arrangement may exist. A fragment that is no step's reactant has seldom had such a start.", "Of 161 random states and tops on covered faces, a search twice as long from another seed found one lower by over 0.1 eV for 29 (18%), by 1.12 eV at most, and only a higher one for 25. It found one for 1 of the 2 that had none.", "In 14 random cases with no spin in the narrower cells, VASP's r²SCAN+rVV10 gave the saddles' heights over their two ends within 0.008 eV of this program's on average (1.0% of their mean size), and 0.04 eV at worst."], "search": "The learned potential PET-MAD relaxed 56 starts, and then 32 changes to the lowest. Some were set aside, as two spectators came within bonding distance (1 start). Another learned potential relaxed the lowest again. DFT relaxed 4 of the proposed structures.", "reaction": "N2(g) → N2*", "its_energy_eV": {"covered": {"rev-vdW-DF2": -0.47, "r²SCAN+rVV10": -0.58, "optB88-vdW": -0.42, "RPBE": 0.26, "range": "0.84 eV, 194% of their mean size (0.16 eV without RPBE)", "signs": "differ, but only by RPBE's"}, "clean": {"rev-vdW-DF2": -0.74, "r²SCAN+rVV10": -0.84, "optB88-vdW": -0.73, "RPBE": -0.31}}, "rise_from_the_clean_face_eV": {"rev-vdW-DF2": 0.27, "r²SCAN+rVV10": 0.26, "optB88-vdW": 0.31, "RPBE": 0.57, "range": "0.31 eV, 88% of their mean size (0.05 eV without RPBE)", "signs": "agree"}, "in_rev-vdW-DF2": {"bonded": "N to 1 Ru", "bonded_on_the_clean_face": "N to 1 Ru", "bonds_to_the_slab_Å": {"N2–Ru(s)": [1.95]}, "own_bonds_Å": {"N1–N2": 1.13}, "bader_charge_e": -0.35, "bader_charges_e": {"N1": -0.09, "N2": -0.27}, "work_function_eV": {"the_layer_alone": 2.71, "with_it": 3.06}, "wavenumbers_cm-1": "71 72 349 365 367 2055", "to_the_nearest_spectators_Å": ["N2–N(l) 3.20", "N2–N(l) 3.21", "N2–N(l) 3.22"], "structure_Å": "N1 0.00 0.00 2.96; N2 0.00 0.00 1.83; Ru(s) 0.00 0.01 -0.12; N(l) 2.71 -1.56 1.10; N(l) -2.71 -1.56 1.10; N(l) 0.00 3.13 1.10"}, "run_times": ["a search for a fragment's layers with the learned potential PET-MAD (104 atoms): 1,012 s on 16 vCPUs (AMD EPYC).", "anneals by molecular dynamics, and relaxations with a learned potential, and not DFT (84 atoms): 112 s on one shared H100.", "relaxations with a learned potential, and not DFT, 2 runs (84 to 86 atoms): 1 to 2 s each on one shared H100.", "rev-vdW-DF2 relaxation of a slab in our DFT code, 9 runs (84 to 86 atoms): 34 to 166 s each on 16 vCPUs (AMD EPYC).", "rev-vdW-DF2 single point on a slab in our DFT code, with a search for lower electronic states, 4 runs (84 to 86 atoms): 19 to 254 s each on 16 vCPUs (AMD EPYC).", "a search for a fragment's poses with the learned potential PET-MAD (66 atoms): 91 s on 16 vCPUs (AMD EPYC).", "a search for a fragment's poses among spectators with the learned potential PET-MAD (86 atoms): 172 s on 16 vCPUs (AMD EPYC).", "r²SCAN+rVV10 single point on a slab in our DFT code, with a search for lower electronic states, 2 runs (84 to 86 atoms): 128 to 136 s each on 16 vCPUs (AMD EPYC).", "optB88-vdW single point on a slab in our DFT code, with a search for lower electronic states, 2 runs (84 to 86 atoms): 39 to 42 s each on 16 vCPUs (AMD EPYC).", "RPBE single point on a slab in our DFT code, with a search for lower electronic states, 2 runs (84 to 86 atoms): 45 to 47 s each on 16 vCPUs (AMD EPYC).", "rev-vdW-DF2 force constants of an adsorbate by finite differences in our DFT code (86 atoms): 161 s on 16 vCPUs (AMD EPYC)."]}